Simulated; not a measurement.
{"formula": "Rb3Mo2Br9", "space_group": "P6_3/mmc", "property": "orbital make-up of the electronic states", "method": {"name": "r²SCAN+U+rVV10 (U = 2.7 eV on Mo), with Löwdin's projections of the states", "program": "our DFT code", "known_error": "In our tests on eleven compounds of Cr to Ni, VASP's U, which acts on other orbitals than our DFT code's, gave the d states 1 to 9 points more of the valence edge, in one made the lowest empty state another band's, and moved the d states' centre up by up to 0.4 eV and the anion's p down by up to 0.6 in the five where those were compared, while another choice of orbitals often changes a share by 10 to 60% of itself."}, "notes": ["Our DFT code projects the states on free atoms' orbitals, made orthogonal by Löwdin's method, and our own script averages over energy, so counts and shares are approximate.", "A shell's centre is the mean energy of the middle 80% of its filled states, over all its element's atoms, and its marks are the means around their 10% and 90% points. Its count includes its share of the bonds, so a formally empty shell has one too.", "Energies are from the valence-band top, and states are counted down to −17 eV. A shell may have gaps between its marks, so its centre is a mean and needn't be a level. Weight in a distant band can pull a mark far out, and the centre too.", "The U lowers the filled states of the shell that it acts on and raises the empty ones, so these figures depend on its size.", "The shares of the highest filled and the lowest empty state are means over any states that are degenerate with them. Those within 0.3 eV can differ, since a flatter band nearby can outweigh that state.", "The rest of the states lies in shells that aren't named, such as most elements' outer s, or in no orbital, as between the atoms. Most metals' empty p shells aren't projected on, so their neighbours' counts and shares take in part of that weight.", "These states are calculated without spin–orbit coupling, which would split Br 4p and Rb 4p.", "The remaining notes are on the crystal's structure and ground state.", "r²SCAN+U+rVV10 can choose the wrong magnetic order, or give one to a crystal that really has none."], "caution": "The crystal's structure or ground state is in some doubt; see the notes after the results.", "structure": {"cell": {"a": 7.42, "c": 18.756}, "sites": [["Rb", "2b", 0, 0, 0.25], ["Rb", "4f", "1/3", "2/3", 0.0668], ["Mo", "4f", "1/3", "2/3", 0.6622], ["Br", "6h", 0.5013, 1.0026, 0.25], ["Br", "12k", 0.1677, 0.3354, 0.5868]], "relaxed_in": "r²SCAN+U+rVV10 (U = 2.7 eV on Mo)", "starting_structure": "a measured one from the Crystallography Open Database"}, "values": {"filled_shells": {"Rb 4p": {"electrons_per_atom": 6.0, "centre_eV": -9.67, "lower_mark_eV": -9.8, "upper_mark_eV": -9.6}, "Mo 4d": {"electrons_per_atom": 4.7, "centre_eV": -2.59, "lower_mark_eV": null, "upper_mark_eV": -0.3}, "Br 4p": {"electrons_per_atom": 5.5, "centre_eV": -1.87, "lower_mark_eV": -3.6, "upper_mark_eV": -0.5}}, "shares_within_0.3_eV_of_the_valence_band_top_percent": {"Br 4p": 70, "Mo 4d": 28, "the rest": 2}, "shares_within_0.3_eV_of_the_conduction_band_bottom_percent": {"Mo 4d": 60, "Br 4p": 31, "the rest": 9}, "shares_of_the_highest_filled_state_percent": {"Br 4p": 68, "Mo 4d": 30, "the rest": 1}, "shares_of_the_lowest_empty_state_percent": {"Mo 4d": 61, "Br 4p": 29, "the rest": 10}}, "ground_state": {"method": "r²SCAN+U+rVV10", "program": "our DFT code", "energy_above_hull_meV_per_atom": 0, "magnetic_order": "antiferromagnetic"}, "notes_on_the_results": {"notes": ["Part of Mo 4d lies far down, among the s bands, which pull its lower mark down to −5.4 eV, so that isn't given as a value.", "The highest energy at which Rb 4p holds most of the states is −9.57 eV, and the next band begins 4.75 eV above that.", "The remaining notes are on the crystal's structure and ground state.", "The gap in r²SCAN+U+rVV10 may be too narrow, but a U on Mo or W can also open a gap in a crystal that is really a metal.", "A U works against bonds between atoms of Mo or W, and favours moments in their place: in our tests with r²SCAN, it removed the pairs of MoO₂'s measured structure, and took the real La₂Mo₂O₇ from 9 to 67 meV per atom above the hull. Here such atoms have moments and lie near enough to bond, so those moments, the structure and any gap may be false, and the crystal may seem more stable than it is."]}, "run_times": {"this_property": ["Our DFT code, r²SCAN+U+rVV10 single point with density of states (56 atoms, 36 k-points, 120-point k-mesh for the density of states, spin-polarised): 4.7 min on 32 vCPUs (AMD EPYC)."]}}